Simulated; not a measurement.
{"material": "YSe on BeTe(110)", "family": "metallic compounds on III–V and II–VI semiconductors", "design": {"semiconductor": "BeTe", "face": "(110)", "contact": "YSe"}, "name": "YSe on BeTe(110)", "semiconductor": "BeTe", "semiconductor_face": "(110)", "contact": "YSe", "contact_structure": "relaxed from COD 1538958", "contact_space_group": "Fm-3m", "spin": "none, so any magnetic order is left out", "terminating_element": null, "segregated_element": null, "method": "Periodic cells of alternating semiconductor and contact, each with two interfaces and its own orientation of the contact, which takes the strain. The learned potential PET-MAD chose each cell's endings and arrangement. Our DFT code then relaxed all but the semiconductor's middle in r²SCAN (PAW, 480 eV). A barrier joins r²SCAN's Fermi level to the bulk's HSE06 band edges through the electrostatic potential in that middle, with spin–orbit coupling in the valence edge. It and the interface energy are means of the cell's two interfaces. The interface energy is against the bulk semiconductor and the strained contact, whose strain energy is the learned potential's, at the chemical potentials given, which are in the middle of any range that is left free, and against the pure element for any added atoms. That with no reservoir has each cell at the potentials that favour it least, of those that the two crystals allow. A relaxation has settled once its forces are under 0.12 eV/Å and the next step promises under 0.03 eV, or once they are under 0.35 eV/Å and two steps have gained under 0.03 eV.", "check_against_measurements": {"summary": "This method failed its comparison with measurements on such contacts. Against 47 published barriers of cleanly laid contacts on III–V crystals, nearly all pure metals and two on an antimony-covered face, it was 0.30 eV off (root mean square), and 0.19 eV too low on average. The difference between two contacts on one crystal was 0.22 eV off, which is worse than the 0.17 eV of predicting none, though the difference between two semiconductors under one metal did beat that. These compounds, the ordered alloys and interface energies are unchecked. So these values are this method's, and aren't known to be a real contact's.", "properties": {}}, "notes": ["every interface is clean and at 0 K; the search lets the outer 3 to 4 Å of each crystal mix, which for a reactive metal can take up most or all of the contact, as that may be only 11 Å thick", "the search is short and can miss the lowest arrangement, and the barriers have no image lowering or band bending", "the k-mesh is shifted to leave out the zone's centre, so states at a band's very edge aren't sampled; a negative barrier means that the Fermi level lies in the band, and its size is rough", "VASP supplied the band edges' small steps from the k-mesh to the true extrema, and the spin–orbit shift", "the comparison with measurements above has no II–VI crystal; in a separate one, electron barriers on ZnS, ZnTe and CdTe were nearly 0.4 eV too low"], "caution": "Some of these results are doubtful; see the notes after them.", "electron_barrier_eV": 1.8, "hole_barrier_eV": 0.61, "hse06_band_gap_eV": 2.41, "interface_energy_J_per_m2": -0.51, "interface_energy_with_no_reservoir_J_per_m2": 0.1, "values_are": "means over the cells", "cells_without_a_result": 0, "barrier_standard_error_eV": 0.16, "barrier_standard_error_is": "from the difference between a cell's two interfaces", "chemical_potentials_against_the_elements_eV": {"Be": -0.47, "Te": -0.47, "Y": -2.03, "Se": -2.03}, "cells": [{"contact_face": "(110)", "contact_strains_percent": [-1.7, -1.7], "area_angstrom2": 45.3, "formula": "Be26Se14Te30Y16", "electron_barrier_eV": 1.5, "hole_barrier_eV": 0.9, "interface_energy_J_per_m2": -0.61, "k_mesh": [4, 4, 1], "largest_force_eV_per_angstrom": 0.084, "relaxation_settled": true, "thickest_mixed_layer_angstrom": 0.0, "contact_atoms": 30, "contact_atoms_over_3.6_angstrom_from_the_semiconductors": 24, "structure_from_the_learned_potential": {"lattice_angstrom": [[4.002, 5.66, 0.0], [-4.002, 5.66, 0.0], [3.99, 0.024, 45.265]], "species": ["Y", "Y", "Se", "Se", "Se", "Se", "Y", "Y", "Y", "Te", "Te", "Be", "Te", "Te", "Be", "Te", "Te", "Be", "Be", "Be", "Be", "Te", "Te", "Te", "Te", "Be", "Be", "Te", "Te", "Be", "Be", "Te", "Te", "Be", "Be", "Te", "Te", "Be", "Be", "Te", "Te", "Be", "Be", "Te", "Te", "Be", "Be", "Te", "Te", "Be", "Be", "Te", "Te", "Be", "Be", "Be", "Be", "Te", "Te", "Be", "Te", "Te", "Be", "Te", "Te", "Y", "Y", "Y", "Se", "Se", "Se", "Se", "Y", "Y", "Y", "Y", "Se", "Se", "Y", "Y", "Se", "Se", "Y", "Y", "Se", "Se"], "cartesian_positions_angstrom": [[2.008, 4.564, -18.542], [-1.993, 4.566, -18.514], [-1.994, 7.392, -18.485], [2.009, 7.4, -18.464], [0.007, 10.232, -16.452], [0.008, 4.572, -16.451], [0.034, 1.746, -16.395], [-0.019, 7.405, -16.397], [2.007, 4.525, -14.375], [2.008, 7.499, -14.215], [-1.993, 7.18, -14.146], [2.005, 8.582, -11.991], [-0.024, 9.94, -12.019], [0.035, 4.279, -12.021], [-1.994, 8.455, -11.876], [2.005, 7.105, -10.035], [-1.998, 7.012, -9.974], [0.042, 5.661, -9.999], [-0.036, 11.321, -9.997], [2.002, 8.501, -8.004], [-2.0, 8.482, -7.995], [0.012, 4.241, -8.006], [-0.008, 9.901, -8.004], [-2.001, 7.075, -6.004], [2.001, 7.075, -6.004], [-4.002, 5.66, -6.004], [0.0, 5.66, -6.004], [0.0, 9.905, -4.002], [0.0, 4.245, -4.002], [-2.001, 8.49, -4.002], [-2.001, 2.83, -4.002], [-2.001, 7.075, -2.001], [2.001, 7.075, -2.001], [0.0, 0.0, -2.001], [0.0, 5.66, -2.001], [0.0, 9.905, 0.0], [0.0, 4.245, 0.0], [2.001, 2.83, 0.0], [-2.001, 2.83, 0.0], [-2.001, 7.075, 2.001], [2.001, 7.075, 2.001], [-4.002, 5.66, 2.001], [0.0, 5.66, 2.001], [0.0, 9.905, 4.002], [0.0, 4.245, 4.002], [2.001, 2.83, 4.002], [-2.001, 2.83, 4.002], [-2.001, 7.075, 6.004], [2.001, 7.075, 6.004], [-4.002, 5.66, 6.004], [0.0, 5.66, 6.004], [-0.012, 9.901, 8.006], [0.009, 4.239, 8.004], [-2.003, 8.48, 7.996], [1.998, 8.5, 8.004], [-0.044, 11.319, 9.998], [0.034, 5.656, 9.998], [-2.004, 7.009, 9.975], [1.996, 7.102, 10.032], [-2.006, 8.454, 11.877], [0.024, 4.278, 12.022], [-0.033, 9.937, 12.019], [1.996, 8.577, 11.989], [-2.008, 7.18, 14.145], [1.994, 7.502, 14.216], [1.998, 4.525, 14.372], [-0.032, 7.406, 16.397], [0.022, 1.748, 16.395], [-0.008, 10.234, 16.457], [-0.002, 4.573, 16.451], [1.996, 7.409, 18.464], [-2.006, 7.402, 18.486], [-2.003, 4.575, 18.514], [1.994, 4.572, 18.546], [-0.001, 7.404, 20.564], [-0.007, 1.745, 20.564], [0.011, 10.237, 20.573], [-0.02, 4.577, 20.575], [-2.005, 4.58, 22.643], [1.998, 4.58, 22.619], [-2.006, 7.411, 22.633], [1.997, 7.411, 22.634], [-0.006, 7.412, 24.698], [-0.001, 1.751, 24.698], [-0.019, 10.244, 24.695], [0.01, 4.583, 24.695]]}, "structure_relaxed_in_r2scan": {"lattice_angstrom": [[4.002, 5.66, 0.0], [-4.002, 5.66, 0.0], [3.995, 0.003, 45.186]], "species": ["Y", "Y", "Se", "Se", "Se", "Se", "Y", "Y", "Y", "Te", "Te", "Be", "Te", "Te", "Be", "Te", "Te", "Be", "Be", "Be", "Be", "Te", "Te", "Te", "Te", "Be", "Be", "Te", "Te", "Be", "Be", "Te", "Te", "Be", "Be", "Te", "Te", "Be", "Be", "Te", "Te", "Be", "Be", "Te", "Te", "Be", "Be", "Te", "Te", "Be", "Be", "Te", "Te", "Be", "Be", "Be", "Be", "Te", "Te", "Be", "Te", "Te", "Be", "Te", "Te", "Y", "Y", "Y", "Se", "Se", "Se", "Se", "Y", "Y", "Y", "Y", "Se", "Se", "Y", "Y", "Se", "Se", "Y", "Y", "Se", "Se"], "cartesian_positions_angstrom": [[2.006, 4.577, -18.52], [-1.997, 4.578, -18.503], [-1.997, 7.409, -18.439], [2.006, 7.405, -18.43], [0.001, 10.24, -16.42], [0.008, 4.58, -16.421], [0.019, 1.753, -16.412], [-0.01, 7.413, -16.412], [2.005, 4.535, -14.378], [2.006, 7.495, -14.18], [-1.997, 7.189, -14.11], [2.005, 8.584, -11.99], [-0.026, 9.943, -11.995], [0.032, 4.283, -11.996], [-1.998, 8.462, -11.879], [2.004, 7.108, -10.02], [-1.999, 7.019, -9.972], [0.04, 5.661, -9.991], [-0.036, 11.322, -9.991], [2.002, 8.5, -8.006], [-2.0, 8.481, -7.999], [0.011, 4.244, -7.998], [-0.009, 9.904, -7.998], [-2.001, 7.075, -6.004], [2.001, 7.075, -6.004], [-4.002, 5.66, -6.004], [0.0, 5.66, -6.004], [0.0, 9.905, -4.002], [0.0, 4.245, -4.002], [-2.001, 8.49, -4.002], [-2.001, 2.83, -4.002], [-2.001, 7.075, -2.001], [2.001, 7.075, -2.001], [0.0, 0.0, -2.001], [0.0, 5.66, -2.001], [0.0, 9.905, 0.0], [0.0, 4.245, 0.0], [2.001, 2.83, 0.0], [-2.001, 2.83, 0.0], [-2.001, 7.075, 2.001], [2.001, 7.075, 2.001], [-4.002, 5.66, 2.001], [0.0, 5.66, 2.001], [0.0, 9.905, 4.002], [0.0, 4.245, 4.002], [2.001, 2.83, 4.002], [-2.001, 2.83, 4.002], [-2.001, 7.075, 6.004], [2.001, 7.075, 6.004], [-4.002, 5.66, 6.004], [0.0, 5.66, 6.004], [-0.011, 9.906, 8.0], [0.009, 4.246, 8.0], [-2.002, 8.482, 8.0], [2.0, 8.501, 8.007], [-0.039, 11.323, 9.995], [0.036, 5.663, 9.995], [-2.002, 7.022, 9.976], [2.0, 7.11, 10.024], [-2.003, 8.465, 11.886], [0.028, 4.286, 12.002], [-0.031, 9.946, 12.002], [1.999, 8.587, 11.996], [-2.004, 7.195, 14.121], [1.999, 7.501, 14.19], [1.999, 4.54, 14.386], [-0.017, 7.419, 16.423], [0.012, 1.759, 16.424], [-0.006, 10.246, 16.431], [0.001, 4.586, 16.431], [1.998, 7.412, 18.442], [-2.004, 7.415, 18.452], [-2.004, 4.584, 18.514], [1.998, 4.583, 18.532], [-0.002, 7.412, 20.439], [-0.004, 1.752, 20.439], [0.009, 10.243, 20.573], [-0.015, 4.583, 20.572], [-2.004, 4.585, 22.616], [1.998, 4.585, 22.583], [-2.004, 7.415, 22.6], [1.998, 7.415, 22.6], [-0.004, 7.414, 24.762], [-0.002, 1.754, 24.762], [-0.016, 10.244, 24.626], [0.009, 4.584, 24.626]]}}, {"contact_face": "(110)", "contact_strains_percent": [-1.7, -1.7], "area_angstrom2": 68.0, "formula": "Be33Se20Te40Y20", "electron_barrier_eV": 2.06, "hole_barrier_eV": 0.35, "interface_energy_J_per_m2": -0.52, "rough_electron_barriers_at_the_semiconductors_upper_and_lower_faces_from_the_field_in_its_middle_eV": [1.93, 2.18], "k_mesh": [4, 4, 1], "largest_force_eV_per_angstrom": 0.105, "relaxation_settled": true, "thickest_mixed_layer_angstrom": 2.3, "contact_atoms": 40, "contact_atoms_over_3.6_angstrom_from_the_semiconductors": 27, "structure_from_the_learned_potential": {"lattice_angstrom": [[4.002, 5.66, 0.0], [-8.005, 5.66, 0.0], [-4.25, 0.2, 42.799]], "species": ["Se", "Se", "Se", "Y", "Y", "Se", "Se", "Te", "Se", "Y", "Y", "Y", "Y", "Te", "Te", "Te", "Te", "Te", "Be", "Be", "Be", "Te", "Be", "Be", "Be", "Te", "Te", "Te", "Te", "Te", "Te", "Be", "Be", "Be", "Te", "Te", "Te", "Be", "Be", "Be", "Te", "Te", "Te", "Be", "Be", "Be", "Te", "Te", "Te", "Be", "Be", "Be", "Te", "Te", "Te", "Be", "Be", "Be", "Te", "Te", "Te", "Be", "Be", "Be", "Te", "Te", "Te", "Be", "Be", "Be", "Te", "Te", "Te", "Be", "Be", "Be", "Be", "Te", "Be", "Be", "Te", "Te", "Te", "Te", "Y", "Y", "Te", "Se", "Se", "Y", "Y", "Y", "Se", "Se", "Se", "Y", "Y", "Y", "Se", "Se", "Se", "Y", "Y", "Y", "Se", "Se", "Se", "Y", "Y", "Y", "Se", "Se", "Se"], "cartesian_positions_angstrom": [[0.381, 6.972, -17.635], [-4.894, 5.07, -17.405], [1.645, 3.295, -17.468], [-0.989, 2.285, -17.37], [-2.316, 6.452, -16.804], [-1.305, 4.256, -15.419], [-0.638, 0.737, -15.016], [-4.463, 7.504, -14.894], [-0.863, 8.018, -14.677], [1.706, 4.204, -14.536], [-6.063, 4.914, -14.419], [-2.244, 2.63, -13.214], [-2.51, 7.076, -12.605], [-0.167, 4.806, -12.232], [-4.04, 9.842, -12.195], [-4.183, 4.551, -12.022], [2.046, 7.135, -10.192], [-6.039, 7.165, -10.114], [-3.94, 11.314, -10.118], [0.07, 5.699, -9.944], [-4.11, 5.776, -9.851], [-1.976, 7.059, -9.744], [-1.974, 2.827, -8.074], [-6.0, 8.439, -8.056], [-2.037, 8.595, -7.899], [-4.037, 9.939, -8.042], [0.032, 4.227, -8.004], [-3.995, 4.229, -7.981], [-2.001, 7.075, -6.004], [-6.004, 7.075, -6.004], [-2.001, 1.415, -6.004], [-4.002, 5.66, -6.004], [-8.005, 5.66, -6.004], [0.0, 5.66, -6.004], [-4.002, 4.245, -4.002], [-4.002, 9.905, -4.002], [0.0, 4.245, -4.002], [-2.001, 8.49, -4.002], [-6.004, 8.49, -4.002], [-2.001, 2.83, -4.002], [-2.001, 7.075, -2.001], [-6.004, 7.075, -2.001], [-2.001, 1.415, -2.001], [-4.002, 5.66, -2.001], [-8.005, 5.66, -2.001], [0.0, 5.66, -2.001], [-4.002, 4.245, 0.0], [-4.002, 9.905, 0.0], [0.0, 4.245, 0.0], [-2.001, 8.49, 0.0], [-6.004, 8.49, 0.0], [-2.001, 2.83, 0.0], [-2.001, 7.075, 2.001], [-6.004, 7.075, 2.001], [-2.001, 1.415, 2.001], [-4.002, 5.66, 2.001], [-8.005, 5.66, 2.001], [0.0, 5.66, 2.001], [-4.002, 4.245, 4.002], [-4.002, 9.905, 4.002], [0.0, 4.245, 4.002], [-2.001, 8.49, 4.002], [-6.004, 8.49, 4.002], [-2.001, 2.83, 4.002], [-2.001, 7.075, 6.004], [-6.004, 7.075, 6.004], [-2.001, 1.415, 6.004], [-4.002, 5.66, 6.004], [-8.005, 5.66, 6.004], [0.0, 5.66, 6.004], [-0.007, 4.209, 7.992], [-4.023, 9.902, 8.001], [-3.987, 4.262, 8.017], [-1.997, 8.557, 7.968], [-6.001, 8.503, 7.993], [-2.029, 2.782, 8.071], [0.084, 6.028, 9.505], [-1.974, 7.144, 9.964], [-4.09, 11.267, 10.019], [-4.003, 5.699, 10.012], [-6.058, 7.075, 9.994], [2.013, 7.157, 10.151], [-4.184, 9.992, 12.148], [-3.718, 4.835, 12.269], [-1.708, 8.344, 12.801], [-6.212, 6.394, 12.933], [-0.476, 6.321, 14.666], [0.882, 2.415, 14.973], [-1.998, 10.03, 15.119], [0.143, 4.344, 16.742], [-1.192, 8.136, 16.905], [-6.554, 6.272, 16.97], [-2.528, 3.441, 17.212], [-3.866, 7.187, 17.26], [2.783, 5.305, 17.216], [-4.546, 9.103, 19.213], [-1.875, 1.535, 19.173], [-3.195, 5.291, 19.23], [0.779, 2.525, 19.124], [-0.524, 6.218, 19.116], [-5.871, 4.362, 19.148], [0.138, 4.358, 21.29], [-1.196, 8.137, 21.24], [-6.55, 6.27, 21.237], [-2.509, 3.359, 21.282], [-3.88, 7.22, 21.251], [2.778, 5.363, 21.287], [-3.198, 5.287, 23.245], [-4.57, 9.124, 23.317], [-1.859, 1.52, 23.477], [-5.896, 4.412, 23.334], [0.804, 2.45, 23.405], [-0.53, 6.245, 23.341]]}, "structure_relaxed_in_r2scan": {"lattice_angstrom": [[4.002, 5.66, 0.0], [-8.005, 5.66, 0.0], [-4.253, 0.209, 42.852]], "species": ["Se", "Se", "Se", "Y", "Y", "Se", "Se", "Te", "Se", "Y", "Y", "Y", "Y", "Te", "Te", "Te", "Te", "Te", "Be", "Be", "Be", "Te", "Be", "Be", "Be", "Te", "Te", "Te", "Te", "Te", "Te", "Be", "Be", "Be", "Te", "Te", "Te", "Be", "Be", "Be", "Te", "Te", "Te", "Be", "Be", "Be", "Te", "Te", "Te", "Be", "Be", "Be", "Te", "Te", "Te", "Be", "Be", "Be", "Te", "Te", "Te", "Be", "Be", "Be", "Te", "Te", "Te", "Be", "Be", "Be", "Te", "Te", "Te", "Be", "Be", "Be", "Be", "Te", "Be", "Be", "Te", "Te", "Te", "Te", "Y", "Y", "Te", "Se", "Se", "Y", "Y", "Y", "Se", "Se", "Se", "Y", "Y", "Y", "Se", "Se", "Se", "Y", "Y", "Y", "Se", "Se", "Se", "Y", "Y", "Y", "Se", "Se", "Se"], "cartesian_positions_angstrom": [[0.381, 6.96, -17.662], [-4.879, 5.075, -17.47], [1.648, 3.275, -17.511], [-0.988, 2.277, -17.368], [-2.316, 6.457, -16.824], [-1.327, 4.262, -15.449], [-0.654, 0.722, -15.036], [-4.485, 7.459, -14.886], [-0.881, 7.999, -14.705], [1.707, 4.181, -14.526], [-6.09, 4.885, -14.378], [-2.224, 2.634, -13.186], [-2.522, 7.051, -12.607], [-0.151, 4.784, -12.211], [-4.046, 9.85, -12.163], [-4.183, 4.529, -12.004], [2.047, 7.136, -10.174], [-6.033, 7.149, -10.087], [-3.943, 11.322, -10.082], [0.068, 5.708, -9.922], [-4.093, 5.77, -9.83], [-1.977, 7.069, -9.75], [-1.974, 2.827, -8.057], [-6.0, 8.44, -8.041], [-2.037, 8.588, -7.892], [-4.039, 9.935, -8.035], [0.035, 4.227, -8.003], [-3.996, 4.227, -7.978], [-2.001, 7.075, -6.004], [-6.004, 7.075, -6.004], [-2.001, 1.415, -6.004], [-4.002, 5.66, -6.004], [-8.005, 5.66, -6.004], [0.0, 5.66, -6.004], [-4.002, 4.245, -4.002], [-4.002, 9.905, -4.002], [0.0, 4.245, -4.002], [-2.001, 8.49, -4.002], [-6.004, 8.49, -4.002], [-2.001, 2.83, -4.002], [-2.001, 7.075, -2.001], [-6.004, 7.075, -2.001], [-2.001, 1.415, -2.001], [-4.002, 5.66, -2.001], [-8.005, 5.66, -2.001], [0.0, 5.66, -2.001], [-4.002, 4.245, 0.0], [-4.002, 9.905, 0.0], [0.0, 4.245, 0.0], [-2.001, 8.49, 0.0], [-6.004, 8.49, 0.0], [-2.001, 2.83, 0.0], [-2.001, 7.075, 2.001], [-6.004, 7.075, 2.001], [-2.001, 1.415, 2.001], [-4.002, 5.66, 2.001], [-8.005, 5.66, 2.001], [0.0, 5.66, 2.001], [-4.002, 4.245, 4.002], [-4.002, 9.905, 4.002], [0.0, 4.245, 4.002], [-2.001, 8.49, 4.002], [-6.004, 8.49, 4.002], [-2.001, 2.83, 4.002], [-2.001, 7.075, 6.004], [-6.004, 7.075, 6.004], [-2.001, 1.415, 6.004], [-4.002, 5.66, 6.004], [-8.005, 5.66, 6.004], [0.0, 5.66, 6.004], [-0.011, 4.206, 7.99], [-4.015, 9.895, 7.994], [-3.987, 4.265, 8.019], [-1.99, 8.552, 7.954], [-6.001, 8.501, 7.979], [-2.03, 2.78, 8.061], [0.077, 6.007, 9.518], [-1.977, 7.136, 9.953], [-4.078, 11.263, 9.995], [-4.02, 5.704, 10.002], [-6.066, 7.086, 9.991], [2.018, 7.138, 10.139], [-4.182, 9.968, 12.121], [-3.733, 4.832, 12.252], [-1.718, 8.316, 12.78], [-6.234, 6.395, 12.919], [-0.459, 6.339, 14.684], [0.89, 2.411, 14.976], [-1.981, 10.03, 15.115], [0.146, 4.339, 16.738], [-1.193, 8.146, 16.912], [-6.56, 6.266, 16.955], [-2.516, 3.431, 17.233], [-3.866, 7.191, 17.259], [2.776, 5.307, 17.237], [-4.547, 9.093, 19.212], [-1.868, 1.537, 19.198], [-3.194, 5.298, 19.214], [0.787, 2.515, 19.114], [-0.523, 6.218, 19.086], [-5.872, 4.37, 19.123], [0.132, 4.37, 21.293], [-1.202, 8.146, 21.233], [-6.539, 6.252, 21.258], [-2.52, 3.371, 21.301], [-3.871, 7.214, 21.265], [2.788, 5.345, 21.304], [-3.201, 5.287, 23.279], [-4.561, 9.123, 23.349], [-1.865, 1.519, 23.481], [-5.888, 4.394, 23.354], [0.803, 2.454, 23.407], [-0.539, 6.266, 23.348]]}}, {"contact_face": "(100)", "contact_strains_percent": [4.2, -1.7], "area_angstrom2": 68.0, "formula": "Be34Se20Te41Y20", "electron_barrier_eV": 1.85, "hole_barrier_eV": 0.56, "interface_energy_J_per_m2": -0.39, "rough_electron_barriers_at_the_semiconductors_upper_and_lower_faces_from_the_field_in_its_middle_eV": [1.38, 2.32], "k_mesh": [6, 2, 1], "largest_force_eV_per_angstrom": 0.085, "relaxation_settled": true, "thickest_mixed_layer_angstrom": 2.4, "contact_atoms": 40, "contact_atoms_over_3.6_angstrom_from_the_semiconductors": 28, "structure_from_the_learned_potential": {"lattice_angstrom": [[0.0, 5.66, 0.0], [-12.007, 0.0, 0.0], [-3.948, -1.978, 42.596]], "species": ["Se", "Se", "Se", "Y", "Y", "Y", "Se", "Y", "Se", "Se", "Se", "Y", "Se", "Y", "Y", "Y", "Te", "Te", "Te", "Te", "Te", "Be", "Te", "Be", "Be", "Be", "Be", "Be", "Te", "Te", "Te", "Te", "Te", "Te", "Be", "Be", "Be", "Te", "Te", "Te", "Be", "Be", "Be", "Te", "Te", "Te", "Be", "Be", "Be", "Te", "Te", "Te", "Be", "Be", "Be", "Te", "Te", "Te", "Be", "Be", "Be", "Te", "Te", "Te", "Be", "Be", "Be", "Te", "Te", "Te", "Be", "Be", "Be", "Te", "Te", "Te", "Be", "Be", "Be", "Be", "Be", "Be", "Te", "Te", "Te", "Te", "Te", "Te", "Be", "Y", "Y", "Y", "Se", "Y", "Te", "Te", "Se", "Se", "Se", "Y", "Y", "Y", "Se", "Y", "Se", "Se", "Se", "Y", "Y", "Y", "Y", "Se", "Se", "Se", "Se"], "cartesian_positions_angstrom": [[-3.352, 1.356, -17.872], [-9.336, 1.358, -17.863], [-0.312, 4.257, -17.887], [-3.299, 4.194, -17.857], [-0.329, 1.43, -17.752], [-9.326, 4.192, -17.882], [-6.302, 4.268, -17.816], [-6.368, 1.441, -17.705], [-3.124, 3.85, -15.164], [-9.404, 4.077, -15.172], [-0.249, 1.499, -14.813], [-12.199, 4.354, -14.985], [-6.531, 1.615, -14.899], [-6.027, 4.48, -14.404], [-2.483, 2.259, -12.8], [-9.424, 2.149, -13.012], [-3.954, 4.929, -12.181], [-11.997, 3.986, -12.063], [-8.053, 4.752, -12.157], [-6.016, 1.611, -10.08], [-9.992, 1.376, -10.041], [0.01, 5.587, -10.051], [-1.997, 1.375, -9.932], [-4.134, 5.78, -9.901], [-7.881, 5.741, -9.922], [-9.998, 2.831, -8.031], [-6.012, 2.824, -8.01], [-1.997, 2.863, -7.987], [-11.993, 4.235, -8.012], [-4.016, 4.245, -7.998], [-8.0, 4.246, -7.997], [-2.001, 1.415, -6.004], [-10.006, 1.415, -6.004], [-6.004, 1.415, -6.004], [0.0, 0.0, -6.004], [-8.005, 0.0, -6.004], [-4.002, 0.0, -6.004], [0.0, 4.245, -4.002], [-8.005, 4.245, -4.002], [-4.002, 4.245, -4.002], [-10.006, 2.83, -4.002], [-6.004, 2.83, -4.002], [-2.001, 2.83, -4.002], [-10.006, 1.415, -2.001], [-6.004, 1.415, -2.001], [-2.001, 1.415, -2.001], [-8.005, 0.0, -2.001], [-4.002, 0.0, -2.001], [0.0, 0.0, -2.001], [-8.005, 4.245, 0.0], [-4.002, 4.245, 0.0], [0.0, 4.245, 0.0], [-6.004, 2.83, 0.0], [-2.001, 2.83, 0.0], [-10.006, 2.83, 0.0], [-6.004, 1.415, 2.001], [-2.001, 1.415, 2.001], [-10.006, 1.415, 2.001], [-4.002, 0.0, 2.001], [0.0, 0.0, 2.001], [-8.005, 0.0, 2.001], [-4.002, 4.245, 4.002], [0.0, 4.245, 4.002], [-8.005, 4.245, 4.002], [-2.001, 2.83, 4.002], [-10.006, 2.83, 4.002], [-6.004, 2.83, 4.002], [-2.001, 1.415, 6.004], [-10.006, 1.415, 6.004], [-6.004, 1.415, 6.004], [0.0, 0.0, 6.004], [-8.005, 0.0, 6.004], [-4.002, 0.0, 6.004], [-8.005, 4.181, 7.946], [-0.005, 4.252, 8.012], [-4.0, 4.256, 8.028], [-5.98, 2.83, 7.989], [-10.025, 2.817, 8.011], [-2.012, 2.836, 8.022], [-7.998, 5.748, 9.704], [-0.01, 5.701, 9.982], [-4.024, 5.654, 10.041], [-5.999, 1.433, 10.005], [-2.033, 1.425, 10.072], [-9.991, 1.433, 10.052], [-0.08, 4.252, 11.935], [-7.933, 4.438, 12.03], [-4.047, 4.29, 12.101], [-2.069, 2.799, 12.116], [-7.918, 1.613, 12.398], [-10.134, 4.428, 14.151], [-1.965, 5.055, 14.187], [-1.975, 2.12, 14.334], [-5.996, 4.473, 14.464], [-10.004, 1.604, 14.623], [-5.867, 1.647, 14.77], [-0.019, 4.635, 16.211], [-3.801, 4.705, 16.308], [-8.281, 4.421, 16.296], [-7.991, 1.605, 16.99], [-1.915, 2.749, 17.186], [-10.396, 4.809, 18.558], [-10.307, 2.007, 18.814], [-4.341, 5.087, 19.038], [-4.189, 2.245, 18.97], [-1.406, 4.977, 19.096], [-7.224, 5.4, 19.128], [-1.298, 5.019, 21.866], [-10.259, 2.181, 21.766], [-7.285, 5.095, 21.855], [-4.238, 2.231, 21.832], [-10.296, 5.01, 21.76], [-7.277, 2.273, 21.85], [-4.291, 5.065, 21.934], [-1.238, 2.186, 21.816]]}, "structure_relaxed_in_r2scan": {"lattice_angstrom": [[0.0, 5.66, 0.0], [-12.007, 0.0, 0.0], [-3.985, -1.972, 42.621]], "species": ["Se", "Se", "Se", "Y", "Y", "Y", "Se", "Y", "Se", "Se", "Se", "Y", "Se", "Y", "Y", "Y", "Te", "Te", "Te", "Te", "Te", "Be", "Te", "Be", "Be", "Be", "Be", "Be", "Te", "Te", "Te", "Te", "Te", "Te", "Be", "Be", "Be", "Te", "Te", "Te", "Be", "Be", "Be", "Te", "Te", "Te", "Be", "Be", "Be", "Te", "Te", "Te", "Be", "Be", "Be", "Te", "Te", "Te", "Be", "Be", "Be", "Te", "Te", "Te", "Be", "Be", "Be", "Te", "Te", "Te", "Be", "Be", "Be", "Te", "Te", "Te", "Be", "Be", "Be", "Be", "Be", "Be", "Te", "Te", "Te", "Te", "Te", "Te", "Be", "Y", "Y", "Y", "Se", "Y", "Te", "Te", "Se", "Se", "Se", "Y", "Y", "Y", "Se", "Y", "Se", "Se", "Se", "Y", "Y", "Y", "Y", "Se", "Se", "Se", "Se"], "cartesian_positions_angstrom": [[-3.358, 1.376, -17.89], [-9.302, 1.37, -17.865], [-0.314, 4.257, -17.887], [-3.249, 4.215, -17.901], [-0.302, 1.424, -17.887], [-9.389, 4.206, -17.92], [-6.306, 4.252, -17.908], [-6.34, 1.424, -17.744], [-3.119, 3.906, -15.196], [-9.4, 4.092, -15.205], [-0.219, 1.504, -14.859], [-12.208, 4.373, -15.012], [-6.407, 1.582, -14.96], [-6.017, 4.455, -14.342], [-2.482, 2.265, -12.833], [-9.542, 2.208, -13.0], [-3.966, 4.875, -12.13], [-12.018, 4.016, -12.066], [-8.068, 4.749, -12.138], [-6.016, 1.579, -10.036], [-9.992, 1.386, -10.02], [0.004, 5.618, -10.018], [-2.012, 1.385, -9.944], [-4.128, 5.764, -9.87], [-7.899, 5.74, -9.898], [-10.003, 2.838, -8.021], [-6.014, 2.824, -8.0], [-2.001, 2.859, -7.99], [-12.0, 4.238, -8.006], [-4.02, 4.238, -7.982], [-8.001, 4.241, -7.986], [-2.001, 1.415, -6.004], [-10.006, 1.415, -6.004], [-6.004, 1.415, -6.004], [0.0, 0.0, -6.004], [-8.005, 0.0, -6.004], [-4.002, 0.0, -6.004], [0.0, 4.245, -4.002], [-8.005, 4.245, -4.002], [-4.002, 4.245, -4.002], [-10.006, 2.83, -4.002], [-6.004, 2.83, -4.002], [-2.001, 2.83, -4.002], [-10.006, 1.415, -2.001], [-6.004, 1.415, -2.001], [-2.001, 1.415, -2.001], [-8.005, 0.0, -2.001], [-4.002, 0.0, -2.001], [0.0, 0.0, -2.001], [-8.005, 4.245, 0.0], [-4.002, 4.245, 0.0], [0.0, 4.245, 0.0], [-6.004, 2.83, 0.0], [-2.001, 2.83, 0.0], [-10.006, 2.83, 0.0], [-6.004, 1.415, 2.001], [-2.001, 1.415, 2.001], [-10.006, 1.415, 2.001], [-4.002, 0.0, 2.001], [0.0, 0.0, 2.001], [-8.005, 0.0, 2.001], [-4.002, 4.245, 4.002], [0.0, 4.245, 4.002], [-8.005, 4.245, 4.002], [-2.001, 2.83, 4.002], [-10.006, 2.83, 4.002], [-6.004, 2.83, 4.002], [-2.001, 1.415, 6.004], [-10.006, 1.415, 6.004], [-6.004, 1.415, 6.004], [0.0, 0.0, 6.004], [-8.005, 0.0, 6.004], [-4.002, 0.0, 6.004], [-7.995, 4.173, 7.944], [-0.003, 4.25, 8.017], [-3.984, 4.251, 8.028], [-5.966, 2.828, 7.977], [-10.02, 2.816, 7.997], [-1.999, 2.825, 8.025], [-7.983, 5.721, 9.706], [-0.005, 5.678, 10.011], [-3.982, 5.641, 10.052], [-5.974, 1.411, 9.974], [-2.008, 1.435, 10.079], [-9.975, 1.414, 10.014], [-0.03, 4.255, 11.966], [-7.924, 4.436, 12.056], [-4.001, 4.295, 12.096], [-2.023, 2.829, 12.124], [-7.897, 1.61, 12.328], [-10.088, 4.38, 14.278], [-1.937, 5.073, 14.239], [-1.966, 2.13, 14.342], [-5.937, 4.433, 14.537], [-10.077, 1.551, 14.462], [-5.889, 1.604, 14.696], [0.007, 4.645, 16.252], [-3.767, 4.738, 16.328], [-8.181, 4.315, 16.284], [-8.105, 1.517, 16.919], [-1.913, 2.766, 17.281], [-10.407, 4.876, 18.708], [-10.408, 2.06, 18.767], [-4.353, 5.15, 19.077], [-4.2, 2.299, 18.972], [-1.42, 5.046, 19.105], [-7.302, 5.504, 19.119], [-1.419, 5.034, 21.896], [-10.313, 2.191, 21.715], [-7.23, 5.138, 21.856], [-4.278, 2.256, 21.873], [-10.325, 5.026, 21.771], [-7.33, 2.313, 21.847], [-4.33, 5.087, 21.899], [-1.252, 2.2, 21.808]]}}], "notes_on_the_results": {"notes": ["in cells 1, 2 and 3 the two interfaces together are rich in the semiconductor's anions, as the search could choose among a face's endings and add atoms; a real contact with fewer to draw on could have another barrier", "in 2 of its 3 cells the two crystals have mixed, so the interface isn't abrupt: the barrier there is that of the mixed layer found, and not of the contact's own crystal and face, and the interface energy includes the heat of that reaction, as far as this thin cell and short search let it go", "the search could add or remove atoms at the chemical potentials given, as if from a reservoir, and the interface energy includes what that gained; had the two crystals been their only source, with pure elements left over, the same cells would give 0.10 J/m², or less if those elements reacted in turn"]}, "run_times": ["structure search with the learned potential PET-MAD, 3 runs (86 to 115 atoms): 309 to 479 s each on 16 vCPUs (AMD EPYC, Intel Xeon).", "r²SCAN relaxation in our DFT code, 3 runs (86 to 115 atoms): 86 to 135 s each on 16 vCPUs (AMD EPYC).", "r²SCAN single point in our DFT code (86 atoms): 373 s on 16 vCPUs (AMD EPYC).", "r²SCAN single point in our DFT code, 2 runs (113 to 115 atoms): 159 to 296 s each on 16 vCPUs (Intel Xeon)."]}